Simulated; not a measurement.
{"formula": "BaAg2GaS4", "space_group": "I222", "property": "Bader charges", "method": {"name": "r²SCAN, with Bader's analysis of the density", "program": "our DFT code", "known_error": "In our tests on over 100 crystals, our DFT code's and VASP's mean charges of an element differed by 0.01 e in the median, and by about 0.3 e at most, in perchlorates, where our DFT code's match a calculation with all the electrons."}, "notes": ["A Bader charge is not an oxidation state: in a salt it's usually smaller, and in an alloy it also counts how the atoms share the space.", "Our own script averages the atoms' charges, and gives any maximum of the density on a bond between two like atoms of a non-metal or metalloid to those atoms.", "Electrons between the atoms, as in an electride, count as an atom's unless the density has a maximum there."], "structure": {"cell": {"a": 6.754, "b": 6.916, "c": 7.875}, "sites": [["Ag", "4i", 0, 0, 0.2958], ["Ba", "2b", 0.5, 0, 0], ["Ga", "2d", 0, 0.5, 0], ["S", "8k", 0.1959, 0.3065, 0.164]], "relaxed_in": "r²SCAN", "starting_structure": "a calculated one from the Alexandria database"}, "values": {"mean_charges_e": {"Ag": 0.45, "Ba": 1.51, "Ga": 1.31, "S": -0.93}, "mean_basin_volumes_Å3": {"Ag": 20.7, "Ba": 25.2, "Ga": 12.0, "S": 26.3}}, "ground_state": {"method": "r²SCAN", "program": "our DFT code", "energy_above_hull_meV_per_atom": 7, "magnetic_order": "none"}, "run_times": {"this_property": ["Our DFT code, r²SCAN single point with Bader charges (8 atoms, 500 k-points): 37 s on 4 vCPUs (AMD EPYC)."]}}